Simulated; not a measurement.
{"formula": "Ca3BiP", "space_group": "P4/mbm", "property": "band gap under pressure", "method": {"name": "r²SCAN+rVV10, from cells of slightly less and more volume with the shape and atoms relaxed, at 0 K", "program": "dft", "known_error": "In our tests of r²SCAN on nine mostly stiff crystals without moments, the gap's dE/d ln V was on average 1.0 eV from the measured one and its dE/dP 7 meV per GPa, though a soft crystal's error per GPa can be many times that."}, "notes": ["The remaining notes are on the crystal's structure and ground state.", "The ground state's two gaps alone don't show whether spin–orbit coupling has inverted the bands.", "Without spin–orbit coupling, the gap in r²SCAN+rVV10 of a compound of Pb, Bi or Po can be far wider than the real one, as it is in PbTe and Bi₂Te₃.", "With spin–orbit coupling a gap in r²SCAN+rVV10 is usually too narrow, unless the bands are inverted, so it needn't be nearer the real one than the gap without."], "caution": "Some of these results are doubtful; see the notes after them.", "values": {"gap_slope_with_pressure_meV_per_GPa": 26.7, "gap_slope_with_log_volume_eV": -1.1, "least_direct_gap_slope_with_log_volume_eV": -1.1, "hydrostatic_bulk_modulus_GPa": 41.4}, "structure": {"cell": {"a": 7.518, "c": 5.466}, "sites": [["Ca", "2a", 0, 0, 0], ["Ca", "4h", 0.1793, 0.6793, 0.5], ["Bi", "2d", 0, 0.5, 0], ["P", "2b", 0, 0, 0.5]], "relaxed_in": "r²SCAN+rVV10", "starting_structure": "a calculated one from the Alexandria database"}, "ground_state": {"method": "r²SCAN+rVV10", "program": "dft", "energy_above_hull_meV_per_atom": 25, "band_gap_eV": 0.81, "band_gap_with_spin_orbit_eV": 0.5, "magnetic_order": "none"}, "notes_on_the_results": {"notes": ["With 2% less and more volume (steps of 0.02 in ln V), and the shape and atoms relaxed, the pressure changes by +0.86 and −0.80 GPa, which is a bulk modulus of 41.4 GPa. Each 1% of volume changes a by 0.37% and c by 0.26%.", "The r²SCAN+rVV10 gap changes by +19 meV when squeezed and by −25 meV when stretched, so dE/d ln V is −1.10 eV and dE/dP is 26.7 meV per GPa.", "The gap stays direct, so the least direct gap has nearly the same slope.", "Spin–orbit coupling may invert the bands, and these values, which leave it out, could then be far off.", "The remaining notes are on the crystal's structure and ground state.", "The crystal lies 25 meV per atom above another structure of this formula, one from OQMD in space group Pnma."]}, "run_times": {"this_property": ["r²SCAN+rVV10 relaxation in a fixed cell, 5 runs (10 atoms, 175 k-points): from 5 s to 9 s (both of those: 1 step) on 16 vCPUs, summing to 37 s.", "r²SCAN+rVV10 single point with band energies, 3 runs (10 atoms, 72 k-points): from 26 s to 28 s (both of those: bands at 31 k-points) on 4 vCPUs (Intel Xeon), summing to 80 s.", "Together these used 15 vCPU-minutes."]}}